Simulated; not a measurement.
{"formula": "CuMgScSe3", "space_group": "Cmcm", "property": "spin–orbit splittings at the band edges", "method": {"name": "r²SCAN with spin–orbit coupling", "program": "dft", "known_error": "In our tests on 11 semiconductors with no atom heavier than tellurium, r²SCAN's split-off energies were typically 5% under the measured ones (in Carrier and Wei, arXiv:cond-mat/0403409), while its gaps are usually too narrow, and its spin splittings have had only one test against measurement (Sakano et al., arXiv:1205.3005)."}, "notes": ["The bands, and so the gap, were made self-consistent with spin–orbit coupling, with no atom moved.", "The crystal has an inversion, which with time reversal keeps every level twofold, so no band's spins are split.", "Coordinates of k are in the reciprocal axes of the conventional cell.", "The remaining notes are on the crystal's structure and ground state.", "r²SCAN puts Cu's and Ag's filled d levels too high, so such a compound's gap is typically 0.6 to 1.1 eV too narrow, and can close."], "caution": "Some of these results are doubtful; see the notes after them.", "values": {"r²SCAN_gap_without_the_coupling_eV": 0.9, "r²SCAN_gap_with_the_coupling_eV": 0.87, "valence_top_at": "Γ", "conduction_bottom_at": "zone-boundary point k = (0, 1, 0)", "valence_spin_splitting_meV": 0, "valence_spin_splitting_coefficient_α_eV_Å": 0, "conduction_spin_splitting_meV": 0, "conduction_spin_splitting_coefficient_α_eV_Å": 0}, "structure": {"cell": {"a": 3.745, "b": 12.621, "c": 10.273}, "sites": [["Cu", "4c", 0, 0.48, 0.25], ["Mg", "4c", 0, 0.7694, 0.25], ["Sc", "4a", 0, 0, 0], ["Se", "4c", 0, 0.103, 0.25], ["Se", "8f", 0, 0.3584, 0.0719]], "relaxed_in": "r²SCAN", "starting_structure": "a calculated one from the Open Quantum Materials Database"}, "ground_state": {"method": "r²SCAN", "program": "dft", "energy_above_hull_meV_per_atom": 109, "magnetic_order": "none"}, "notes_on_the_results": {"notes": ["Without the coupling, the valence edge at Γ has three levels within 408 meV. With it, the second pair of levels there lies 227 meV lower than the first, and the third 485 meV lower. The closest fit to one threefold level has a split-off energy of 228 meV. That doesn't count as a value, since levels so far apart may be unrelated, and fit by chance.", "Without the coupling, the conduction edge isn't a threefold level that lies clear of the other bands, so it gets no split-off energy."]}, "run_times": {"this_property": ["r²SCAN+SOC single point with band energies (12 atoms, 80 k-points, with a search for the band edges over many further k-points): 20 s on 16 vCPUs (AMD EPYC)."]}}